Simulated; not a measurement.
{"formula": "YFeCoSi2", "space_group": "I-4m2", "property": "magnetic ground state among collinear orders", "method": {"name": "r²SCAN", "program": "our DFT code", "known_error": "On metals of V to Ni other than oxides and halides in our tests, it told rightly whether a magnet has a net moment or is an antiferromagnet in 82 of 96, made strong magnets' net moments 14% too large on average, and gave moments to 13 of 22 that have no magnetic order. Its competing phases and elements may have used any of our builds. Put on one zero, their energies agreed within 0.13 meV per atom in nine of ten, but about one magnetic run in fifty ended in another state."}, "notes": ["The moments are spins alone, and a site's is that within a sphere whose radius is about 0.4 of its atom's shortest bond.", "Moments that are too large can reverse the polarisation's sign, as they do in iron.", "r²SCAN puts the magnetic metals Cr, Fe and Co too low in energy beside many of their compounds, so one that has been made can seem unstable, most of all where that element is among its competing phases.", "In our tests r²SCAN made most magnetic metals' net moments too large, a few by over half. A weak moment can be several times too large, and even a large one may not be real."], "caution": "Some of these results are doubtful; see the notes after them.", "values": {"magnetic_order": "ferrimagnetic", "kind_of_order_is_decided_in_this_method": true, "net_moment_μB_per_formula_unit": 0.22, "magnetisation_T": 0.035, "site_moments_μB": {"Fe": 0.8, "Co": -0.53}, "spin_polarisation_at_fermi_level_percent": -11, "list_of_orders": [{"order": "the ground state's order (spins opposed in all of the Co–Fe pairs at 2.77 Å, none of the Fe–Fe pairs at 3.92 Å and all of the Co–Fe pairs at 4.78 Å)", "energy_meV_per_magnetic_atom": 0}, {"order": "spins opposed in half of the Fe–Fe pairs at 3.92 Å (0.6 μB on Fe and 0.1 μB on Co)", "energy_meV_per_magnetic_atom": 4.4}, {"order": "spins opposed in all of the Co–Fe pairs at 2.77 Å, none of the Fe–Fe pairs at 3.92 Å and none of the Co–Fe pairs at 4.78 Å (0.5 μB on Fe and 0.3 μB on Co)", "energy_meV_per_magnetic_atom": 4.5}]}, "structure": {"cell": {"a": 3.921, "c": 9.548}, "sites": [["Y", "2a", 0, 0, 0], ["Fe", "2c", 0, 0.5, 0.25], ["Co", "2d", 0, 0.5, 0.75], ["Si", "4e", 0, 0, 0.3669]], "relaxed_in": "r²SCAN", "starting_structure": "a calculated one from the Open Quantum Materials Database"}, "ground_state": {"method": "r²SCAN", "program": "our DFT code", "energy_above_hull_meV_per_atom": 19}, "repeats": [{"of": "relaxation and ground state", "report": ["VASP relaxed YFeCoSi₂ again in r²SCAN, from our DFT code's structure but with its own starting spins, with VASP's own PAW files and energies of the elements. Our DFT code's values are in brackets.", "It has space group I-4m2, with a = 3.921 Å (3.921 Å), c = 9.546 Å (9.548 Å), and no atom shifted by more than 0.001 Å within the cell.", "Formation energy: −0.648 eV per atom (−0.650).", "Volume: 14.68 Å³ per atom (14.68).", "Gap: 0.00 eV (0.00).", "Net moment: 0.17 μB per formula unit (0.22).", "Largest site moment: 0.79 μB (0.80).", "Magnetism: ferrimagnetic, with a net moment of 0.17 μB per formula unit (μ₀M = 0.027 T). Spins are opposed in all of the Co–Fe pairs at 2.77 Å and in none of the Co–Co pairs at 3.92 Å. The moments within atomic spheres, whose radii are about 0.4 of each atom's shortest bond and so grow with it, are Fe 0.79, Co −0.55 μB. DFT often gives a metal weak moments that the real one lacks, so these may not be real.", "This is the lowest state found from 15 collinear starts. On the structure relaxed from parallel spins, rougher runs with fewer k-points give the states these energies in meV per Fe or Co atom, by the share of pairs that are opposed: this order (all of Co–Fe at 2.77 Å, none of Fe–Fe at 3.92 Å and all of Co–Fe at 4.77 Å), 0; all of Co–Fe at 2.77 Å, none of Fe–Fe at 3.92 Å and none of Co–Fe at 4.77 Å (0.6 μB on Fe and 0.4 μB on Co), +5.3; all of Co–Fe at 2.77 Å, none of Fe–Fe at 3.92 Å and none of Co–Fe at 4.77 Å, +5.3. Some spins of a parallel start turned over by themselves, so there is no relaxed parallel state to compare with. The list leaves out further states, from +5.6 up."], "run_times": {"this_calculation": ["VASP, r²SCAN single point, 19 runs: from 74 s (5 atoms, 512 k-points, light settings) to 1.7 h (10 atoms, 256 k-points, spin-polarised, light settings) on 4 vCPUs (AMD EPYC), summing to 5.5 h.", "VASP, r²SCAN single point, 4 runs (spin-polarised): from 10 min (10 atoms, 256 k-points, light settings) to 96 min (20 atoms, 128 k-points, light settings) on 16 vCPUs (AMD EPYC), summing to 3.3 h.", "The learned potential PET-OMat, finite-difference Hessian to precondition DFT's relaxation, 10 runs: from 8 s (5 atoms) to 16 s (10 atoms) on 4 vCPUs (AMD EPYC), summing to 1.7 min.", "VASP, r²SCAN relaxation, 7 runs (spin-polarised): from 6.6 min (5 atoms, 576 k-points, 3 steps) to 30 min (10 atoms, 5×5×5 k-mesh, 5 steps) on 16 vCPUs, summing to 93 min.", "VASP, r²SCAN relaxation (5 atoms, 256 k-points, 2 steps): 1.8 min on 4 vCPUs (AMD EPYC).", "VASP, r²SCAN relaxation, 2 runs (10 atoms, 300 k-points, spin-polarised): 66 min (4 steps) and 2.3 h (15 steps) on 32 vCPUs (AMD EPYC).", "VASP, r²SCAN single point with band energies (5 atoms, 600 k-points, bands at 153 k-points, spin-polarised): 5.0 min on 16 vCPUs (AMD EPYC).", "Together these used 209 vCPU-hours."]}}], "notes_on_the_results": {"notes": ["By their coarse meshes of k-points, the list's energies can be several meV off.", "The polarisation is averaged over about 0.1 eV, and is negative since it favours the minority spin.", "Spins are opposed in all of the Co–Fe pairs at 2.77 Å and in none of the Co–Co pairs at 3.92 Å. DFT often gives a metal weak moments that the real one lacks, so this one's may not be real.", "This is the lowest state found from 15 collinear starts. The list's distances and energies, per Fe or Co atom, are from rougher runs with fewer k-points, on the structure relaxed from parallel spins. Some spins of a parallel start turned over by themselves, so there is no relaxed parallel state to compare with. The list leaves out the state without moments, which lies at +4.9."]}}